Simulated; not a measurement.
{"formula": "K3NaP2O6F2", "space_group": "P-3m1", "property": "dielectric response", "method": {"name": "r²SCAN perturbation theory, at 0 K", "program": "dft", "known_error": "In our tests against measurements, in r²SCAN, electronic permittivities of main-group and closed-shell compounds were typically 4% too high (65 crystals), and static ones under 20 were 4% off (85, mostly measured at room temperature)."}, "notes": ["The indices and the reflectance, at normal incidence, hold well below the gap and above the vibrations, and the polarisability is by Clausius and Mossotti's relation. A single permittivity is a mean over directions, and the single index and the reflectance follow from the mean electronic permittivity. The principal indices are listed lowest first, and the birefringence is their spread.", "Tensors have x along a and y in the plane of a and b, and a Born tensor is that of the atom at its site's listed position, with a row for each direction of the field. An element's sites are numbered in the structure's order.", "The listed frequencies are harmonic, at Γ and transverse, with each degenerate set given once. Stability away from Γ wasn't calculated.", "The remaining notes are on the crystal's structure and ground state.", "The gap in r²SCAN is typically 20 to 30% too narrow, by our tests."], "structure": {"cell": {"a": 5.73, "c": 7.351}, "sites": [["K", "1a", 0, 0, 0], ["K", "2d", "1/3", "2/3", 0.3317], ["Na", "1b", 0, 0, 0.5], ["P", "2d", "1/3", "2/3", 0.7554], ["O", "6i", 0.1857, 0.8143, 0.7062], ["F", "2d", "1/3", "2/3", 0.9771]], "relaxed_in": "r²SCAN", "starting_structure": "a measured one from the Crystallography Open Database"}, "values": {"static_permittivity": 5.81, "electronic_permittivity": 2.19, "ionic_permittivity": 3.62, "refractive_index": 1.48, "principal_refractive_indices": [1.466, 1.485, 1.485], "birefringence": 0.02, "reflectance_below_the_gap": 0.037, "electronic_polarisability_Å3_per_formula_unit": 14.1, "static_permittivity_tensor": [[6.18, 0, 0], [0, 6.18, 0], [0, 0, 5.08]], "electronic_permittivity_tensor": [[2.21, 0, 0], [0, 2.21, 0], [0, 0, 2.15]], "born_charges_e": [{"site": "K1", "mean": 1.2, "tensor": [[1.16, 0, 0], [0, 1.16, 0], [0, 0, 1.26]]}, {"site": "K2", "mean": 1.16, "tensor": [[1.17, 0, 0], [0, 1.17, 0], [0, 0, 1.13]]}, {"site": "Na", "mean": 1.17, "tensor": [[1.19, 0, 0], [0, 1.19, 0], [0, 0, 1.12]]}, {"site": "P", "mean": 2.92, "tensor": [[3.0, 0, 0], [0, 3.0, 0], [0, 0, 2.74]]}, {"site": "O", "mean": -1.42, "tensor": [[-1.77, 0.32, -0.08], [0.32, -1.4, 0.05], [-0.16, 0.09, -1.08]]}, {"site": "F", "mean": -1.0, "tensor": [[-0.59, 0, 0], [0, -0.59, 0], [0, 0, -1.81]]}], "infrared_active_frequencies_cm-1": [64, 116, 134, 139, 166, 200, 216, 364, 520, 525, 708, 1010, 1163], "permittivity_that_each_adds": [0.24, 0.07, 0.17, 1.65, 0.39, 0.45, 0.24, 0.01, 0.04, 0.09, 0.12, 0.02, 0.15], "other_optical_frequencies_cm-1": [60, 82, 100, 115, 128, 147, 175, 367, 530, 532, 728, 1020, 1156], "highest_polar_longitudinal_frequency_cm-1": 1223}, "ground_state": {"method": "r²SCAN", "program": "dft", "energy_above_hull_meV_per_atom": 0, "magnetic_order": "none"}, "notes_on_the_results": {"notes": ["Of the 3.62 that the ions add to the mean permittivity, 1.65 comes from the vibration at 139 cm⁻¹ (kinetic energy 64% K and 25% O), 0.45 from that at 200 cm⁻¹ (88% Na) and 0.39 from that at 166 cm⁻¹ (64% K, 15% O and 11% Na). The lowest vibration that adds 0.1 or more is at 64 cm⁻¹ (41% F, 29% K and 29% O), and adds 0.24. The polar vibrations' mean frequency, weighted by what each adds and taken over inverse squares, is 138 cm⁻¹.", "The lowest optical vibration's kinetic energy is 62% O, 17% K and 13% F, and the highest one's 55% O and 45% P.", "The structure's symmetry forbids piezoelectricity."]}, "run_times": {"this_property": ["r²SCAN DFPT Γ-point phonons, permittivity and Born charges with their ground state (14 atoms, 48 k-points, further k-points of its own for the field's response): 17 s on 16 vCPUs (AMD EPYC)."]}}